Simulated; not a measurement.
{"formula": "Ge3N4", "space_group": "P6_3/m", "property": "point defect", "of": {"defect": "O on N's site", "site": ["N", "2c", "1/3", "2/3", 0.25]}, "method": {"name": "DD-RSH-CAM supercell at one k-point, with the atoms held where r²SCAN left them after a search in PBEsol, and corrected for its size", "program": "VASP 6.6.1, with our DFT code for the band gap and the permittivities, and pydefect 0.10.1 for the correction", "known_error": "Seventeen donors' levels were 0.19 eV from measured ones on average, but the six deeper than 0.1 eV were 0.4 off and the worst 1.7."}, "notes": ["VASP then ran DD-RSH-CAM on four of the defect's structures and on the perfect cell, with the atoms held. Those are the states that were stable in r²SCAN or might become so, and the hybrid hasn't tested any other charge. The valence-band top is the perfect cell's highest level, moved by r²SCAN's step from its k-point to the true top, and the gap of 4.4 eV is DD-RSH-CAM's by our DFT code. DD-RSH-CAM's share of exact exchange falls from 100% at short range to 21% at long range, which is the inverse of the crystal's electronic permittivity, and is half way between at 0.3 Å.", "Only the nearest neighbours are listed, so longer bonds may be left out.", "The remaining notes are on the crystal's structure and ground state.", "The gap in r²SCAN is typically 20 to 30% too narrow, by our tests."], "caution": "Some of these results are doubtful; see the notes after them.", "structure": {"cell": {"a": 8.044, "c": 3.08}, "sites": [["Ge", "6h", 0.1714, 0.4063, 0.25], ["N", "2c", "1/3", "2/3", 0.25], ["N", "6h", 0.3306, 0.3028, 0.25]], "relaxed_in": "r²SCAN", "starting_structure": "a calculated one from the Materials Project"}, "values": {"host_band_gap_eV": 4.43, "stable_charges": [1, -1], "transition_levels": [{"charges": "+1/-1", "above_valence_band_eV": 3.74, "below_conduction_band_eV": 0.69}]}, "ground_state": {"method": "r²SCAN", "program": "our DFT code", "energy_above_hull_meV_per_atom": 0, "magnetic_order": "none"}, "notes_on_the_results": {"notes": ["Charges from +1 to −1 were calculated, in a supercell of 84 atoms whose images lie 10.1 Å apart. There, at one mean-value k-point, away from Γ, VASP relaxed ten defect structures with PBEsol, and then, with r²SCAN, the best at each charge that the defect held. A relaxation stops, often at its first step in the second functional, once it is predicted to gain under 4 meV more in the first or 8 meV in the second, and that gain is counted. One that runs out of steps may have up to 50 meV left. The size correction (after Kumagai and Oba) uses a static permittivity of 9.2 to 9.4 by axis. Of two sites it is on the one that is lowest at a charge of +1, by 0.33 eV in PBEsol. Its other charges were started only there, and on another site its levels may differ.", "As the Fermi level rises through the gap, the defect's charge goes from +1 to −1. (+1/−1) lies 3.74 eV above the valence-band top and 0.69 eV below the conduction-band bottom. It takes more than one electron at once (negative U), and there the charge 0 lies 0.45 eV higher.", "Counting from the valence-band top, the study from r²SCAN's energies, in HSE06's gap of 3.7 eV, has (+1/−1) at 2.94 eV. That puts (+1/−1) 0.76 eV below HSE06's conduction-band bottom.", "At a charge of +1, it has 3 Ge at 1.90 Å, where N had 3 Ge at 1.83 Å. At a charge of −1, it has 2 Ge at 1.78 Å, where N had 3 Ge at 1.83 Å (of which 1 Ge is now 3.53 Å away), and one Ge atom has moved 1.6 Å away from the defect's site.", "At a charge of −1, DD-RSH-CAM leaves a force of 1.0 eV/Å, net of any in the perfect cell, on an atom, so that state might gain up to some tenths of an eV by relaxing."]}, "run_times": {"this_property": ["Our DFT code, r²SCAN DFPT permittivity and Born charges with their ground state (14 atoms, 144 k-points, further k-points of its own for the field's response): 13 s on 16 vCPUs (AMD EPYC).", "Our DFT code, RPA@r²SCAN dielectric matrix at one q-point with its ground state (14 atoms, 3 k-points, 720 empty bands, 150 eV screening cutoff): 8 s on 16 vCPUs (AMD EPYC).", "Our DFT code, DD-RSH-CAM single point (14 atoms, 72 k-points): 27 s on 16 vCPUs (AMD EPYC).", "Our DFT code, r²SCAN single point (14 atoms, 72 k-points): 7 s on 4 vCPUs (AMD EPYC).", "Our DFT code, HSE06 single point (14 atoms, 72 k-points): 19 s on 16 vCPUs (AMD EPYC).", "Our DFT code, r²SCAN single point with band energies (14 atoms, 160 k-points, bands at 4 k-points): 11 s on 4 vCPUs (AMD EPYC).", "Our DFT code, r²SCAN DFPT Γ-point phonons, permittivity and Born charges with their ground state (14 atoms, 144 k-points, further k-points of its own for the field's response): 40 s on 16 vCPUs (AMD EPYC).", "pydefect, finite-size charge corrections, 14 runs: 2 to 3 s each on 4 vCPUs (AMD EPYC), summing to 33 s.", "Its runs, timed or not, include those on the perfect crystal, and the semilocal search for the defect's structures."]}}